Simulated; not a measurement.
{"series": "Capture at the levels of Mg_Ga–v_Ga in wurtzite GaN", "what_changes": "the charge", "about": "These values are gathered from the members' own records, and the series may have further members that aren't given here. A pair of members is compared in the methods that have both. The methods disagree on it if two put it in opposite orders, each by more than any stated margin, and it's otherwise too close to tell if one is within that margin. Signs are counted likewise. A percentage is null where the mean size is within the margin. Agreement between methods doesn't show that they're right.", "quantities": [{"quantity": "the level above the valence band, in eV", "methods_and_checks": ["DFT, in supercells of 120 to 224 sites, with the screened hybrid HSE06, r²SCAN with 1/ε∞ of exact exchange (DD-r²SCAN), the middle-range hybrid HISS and plain r²SCAN. Each has its own band edges and its own curves, along the line between the two charges' minima. A small v is a vacancy. HSE06's levels passed their lab check, missing 55 measured ones, mostly in Si, Ge and GaN, by 0.13 eV on average (10% of the gap), while HISS's and r²SCAN's failed it. HSE06's differences within a host missed by 0.14 eV, nearly their own mean size, its only three in oxides were about 0.4 eV too shallow, and no gate oxide or silicon nitride was checked."], "members": [{"member": "(+2/+1)", "note": "Its own record has further notes. It's outside the gap in r²SCAN. The search for starts, in HSE06 or r²SCAN, met a state well under its own lowest Mg_Ga–v_Ga(+2), at this charge or another, in which the host had rearranged further or another defect had formed. That state wasn't taken as a start.", "HSE06": 0.48, "DD-r²SCAN": 0.79, "r²SCAN": -0.05}, {"member": "(+1/0)", "note": "Its own record has further notes.", "DD-r²SCAN": 1.36, "r²SCAN": 0.6}, {"member": "(-1/-2)", "note": "Its own record has further notes.", "HSE06": 1.67, "DD-r²SCAN": 1.96, "HISS": 2.1, "r²SCAN": 1.24}, {"member": "(-2/-3)", "note": "Its own record has further notes.", "HSE06": 2.18, "DD-r²SCAN": 2.48, "HISS": 2.63, "r²SCAN": 1.69}]}, {"quantity": "the mean of the two charges' relaxation energies, in eV", "methods_and_checks": ["DFT, in supercells of 120 to 224 sites, with the screened hybrid HSE06, r²SCAN with 1/ε∞ of exact exchange (DD-r²SCAN), the middle-range hybrid HISS and plain r²SCAN. Each has its own band edges and its own curves, along the line between the two charges' minima. A small v is a vacancy. These missed their lab check: 20 in HSE06, mostly in GaN, were too large by 0.17 eV on average (53% of their mean), as an offset and not a factor, though changes within a host were good to 28%."], "members": [{"member": "(+2/+1)", "note": "Its own record has further notes. HSE06's and r²SCAN's rest on an extended curve.", "HSE06": 0.65, "DD-r²SCAN": 0.69, "HISS": 0.77, "r²SCAN": 0.46}, {"member": "(+1/0)", "note": "Its own record has further notes.", "HSE06": 0.61, "DD-r²SCAN": 0.66, "HISS": 0.75, "r²SCAN": 0.44}, {"member": "(-1/-2)", "note": "Its own record has further notes.", "HSE06": 0.5, "HISS": 0.7, "r²SCAN": 0.37}, {"member": "(-2/-3)", "note": "Its own record has further notes.", "HSE06": 0.61, "DD-r²SCAN": 0.64, "HISS": 0.73, "r²SCAN": 0.43}]}, {"quantity": "the classical barrier to capturing an electron, in eV, where the level is in the gap and the curves give one under 2.5", "methods_and_checks": ["DFT, in supercells of 120 to 224 sites, with the screened hybrid HSE06, r²SCAN with 1/ε∞ of exact exchange (DD-r²SCAN), the middle-range hybrid HISS and plain r²SCAN. Each has its own band edges and its own curves, along the line between the two charges' minima. A small v is a vacancy. These missed their lab check: half of 16 in HSE06 were 0.12 to 2.3 eV where the measured activation energy is under 0.09, so a high one doesn't show that the real capture is slow."], "members": [{"member": "(+2/+1)", "note": "Its own record has further notes. HSE06's is 1.6 to over 2.5, by where the extension begins. DD-r²SCAN's and HISS's rest on an extended curve. In HSE06 the range of the electron's barrier includes an extension from a point at which two orbitals seem to mix, which tends to be too high."}, {"member": "(+1/0)", "note": "Its own record has further notes."}, {"member": "(-1/-2)", "note": "Its own record has further notes. HSE06's, DD-r²SCAN's, HISS's and r²SCAN's rest on an extended curve."}, {"member": "(-2/-3)", "note": "Its own record has further notes. HSE06's and r²SCAN's rest on an extended curve.", "HSE06": 0.05, "r²SCAN": 0.02}]}, {"quantity": "the classical barrier to capturing a hole, in eV, where the level is in the gap and the curves give one under 2.5", "methods_and_checks": ["DFT, in supercells of 120 to 224 sites, with the screened hybrid HSE06, r²SCAN with 1/ε∞ of exact exchange (DD-r²SCAN), the middle-range hybrid HISS and plain r²SCAN. Each has its own band edges and its own curves, along the line between the two charges' minima. A small v is a vacancy. These missed their lab check: half of 16 in HSE06 were 0.12 to 2.3 eV where the measured activation energy is under 0.09, so a high one doesn't show that the real capture is slow."], "members": [{"member": "(+2/+1)", "note": "Its own record has further notes. HSE06's and DD-r²SCAN's rest on an extended curve.", "HSE06": 0.02, "DD-r²SCAN": 0.0, "HISS": 0.02}, {"member": "(+1/0)", "note": "Its own record has further notes. HSE06's is not found, as the level stops moving. HISS's and r²SCAN's rest on an extended curve. In HSE06 the carrier moves to other atoms on the way to the valence band, and the curves follow it.", "r²SCAN": 0.04}, {"member": "(-1/-2)", "note": "Its own record has further notes. HISS's and r²SCAN's rest on an extended curve. In HSE06 the carrier moves to other atoms on the way to the valence band, and the curves follow it."}, {"member": "(-2/-3)", "note": "Its own record has further notes. HSE06's, DD-r²SCAN's, HISS's and r²SCAN's rest on an extended curve."}]}]}